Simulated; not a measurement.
{"material": "amorphous SiO₂/largely crystalline HfO₂ with an oxide layer of 75% Al and 25% Li", "family": "dipole layers between amorphous silica and largely crystalline hafnia", "design": {"dopant": "Al", "codopant": "Li", "share": 25}, "added_cations_1e14_per_cm2": {"Al": 5.44, "Li": 1.81}, "method": "Learned potentials made this structure. NEP89 quenched the two films, and PET-MAD relaxed them, and then, with every mass set to 25 u, melted the middle of the stack at 5000 K, held it at 3200 K for 4.5 ps, cooled it to 1400 K in 9 ps and then to 100 K, and relaxed it. r²SCAN at 500 eV (PAW, Γ point, dipole correction) then relaxed it for up to 12 steps, towards 0.12 eV/Å. Atoms tagged 0 stayed where the potentials put them, and those tagged 2 moved as one body. The undoped stacks' and crystalline oxides' values were calculated beforehand in the DFT code, with the same PAW files. A threshold shift is the vacuum step of a blank, which is the same stack with a layer of HfO₂, less this stack's.", "check_against_measurements": "This method missed its check: for six elements, differences between mean shifts were 0.32 V off, where 0.25 was allowed and predicting no change gives 0.44. That supports a large change's direction, and not its size. The other quantities are unchecked. Measured with Al alone, in other stacks: +40 mV for each 10¹⁴/cm² (Suarez-Segovia et al., IEEE Electron Device Letters), and +0.12 V for 0.56 nm of its oxide (Zheng et al., IEEE Transactions on Electron Devices, 2022). No measured shift was compared for Li.", "limits": "There is no silicon channel, gate metal or fixed charge, and the layer was put at the interface by hand. The potentials have no explicit long-range electrostatics. PET-MAD's energies favour large dipoles more than r²SCAN's do, so it probably exaggerates differences between layers. The slab's free faces can set its gap. The melt's height is fixed by an assumed volume for each oxide, which the added thickness mostly repeats.", "note": "This is one small glass. Its step scatters from glass to glass by 0.6 to 1.2 V, depending on the layer, so only the mean of many is a prediction. A state's shares are as the DFT code divides it among the atoms, and another division would give other shares.", "zero_of_the_shifts": "The blank only adds HfO₂ to HfO₂, which should shift nothing, yet its vacuum step lies 0.26 ± 0.05 V from that of the stack with no layer, for an unknown cause. So the zero of these shifts is unsure by about that much, and those from the blank were mostly more negative than the measured ones.", "threshold_shift_of_all_cells_V": {"mean": -0.305, "standard_error": 0.081, "cells": 128, "mean_from_the_stack_with_no_layer": -0.041}, "r2SCAN": {"vacuum_step_hafnia_less_silica_eV": -2.749, "slab_gap_eV": 2.424, "highest_filled_state_shares": {"O": 0.93, "Si": 0.05, "Hf": 0.0, "Al": 0.0, "Li": 0.02}, "lowest_empty_state_shares": {"O": 0.41, "Si": 0.0, "Hf": 0.58, "Al": 0.01, "Li": 0.0}, "threshold_shift_V": 2.001, "largest_force_left_eV_per_angstrom": 0.097, "dopants": {"Al": {"effective_coordination_number": 3.95, "oxygen_bond_angstrom": 1.779, "share_of_its_oxygens_on_Si": 0.37, "share_of_its_oxygens_on_Hf": 0.63}, "Li": {"effective_coordination_number": 2.53, "oxygen_bond_angstrom": 1.833, "share_of_its_oxygens_on_Si": 0.5, "share_of_its_oxygens_on_Hf": 0.17}}, "Si_O_Si_bridges": 43, "oxygens_on_one_Si": 10, "O_O_bonds": 0}, "structure_from_the_learned_potentials": {"cell_angstrom": [10.5, 10.5, 28.0], "elements": "O Si Si O Si Si O O O O O O O O Si Si O Si O O Si O Si O O O O O O O O O Si Si Si Si O Si O O O O O O O O O Si Si Si O O Si O Si Si Si O O Si O Si O O O O O O O O Si O O O O Hf O Hf Hf O O Hf O O Hf O O O O O O O O O Hf O O O O Hf Hf O Hf Hf Hf O O Hf O Hf O O Hf Hf Hf O Hf O Hf Hf O Hf O O O O O O O O O O O O Hf O O Hf O O Hf Hf O O O O Al O O Li Al O O Al Al O O O Li Al Al O", "tags": "001111010100100111101010100001111000001110011111100001000101111000001001212112212111211222221112121212211222212222211212111111122121111222211212111111111111111111", "positions_angstrom": [[3.792, 8.636, 7.664], [7.759, 6.128, 5.931], [9.759, 0.897, 9.294], [7.212, 7.257, 15.164], [10.4, 8.667, 8.814], [1.608, 9.822, 10.695], [2.529, 9.743, 5.735], [4.18, 5.504, 9.941], [0.84, 8.974, 7.538], [9.553, 7.333, 8.998], [9.82, 1.981, 8.066], [0.315, 0.647, 6.046], [0.993, 8.523, 9.99], [5.934, 2.507, 5.64], [5.158, 8.145, 8.405], [1.792, 10.392, 13.426], [8.002, 3.577, 11.747], [3.16, 1.155, 9.138], [1.669, 1.213, 12.525], [5.305, 6.587, 8.023], [9.094, 2.335, 11.697], [7.894, 6.068, 7.542], [2.224, 3.601, 14.262], [7.062, 10.428, 5.595], [4.998, 0.697, 15.702], [6.581, 5.103, 5.483], [7.075, 1.338, 7.793], [5.059, 8.904, 5.357], [7.426, 7.683, 5.522], [5.214, 7.996, 10.064], [5.033, 6.91, 12.432], [2.369, 3.588, 12.627], [7.368, 4.263, 10.386], [0.003, 4.905, 6.07], [1.467, 10.311, 6.82], [2.9, 5.617, 5.864], [6.392, 8.9, 7.662], [5.436, 4.038, 5.948], [1.614, 5.024, 14.691], [6.577, 5.62, 10.794], [6.166, 0.579, 10.307], [0.161, 3.307, 5.916], [8.515, 2.015, 5.744], [6.472, 3.157, 9.629], [0.601, 0.55, 10.204], [8.743, 1.542, 10.34], [2.58, 2.351, 10.188], [4.809, 10.164, 14.464], [6.129, 1.586, 9.12], [7.073, 1.446, 6.174], [10.377, 5.223, 7.669], [4.625, 1.343, 8.372], [3.629, 8.592, 6.028], [8.703, 4.81, 9.633], [6.535, 8.962, 6.024], [9.963, 1.967, 6.446], [4.356, 5.309, 8.288], [0.103, 2.94, 11.498], [9.2, 5.596, 5.349], [1.691, 2.524, 11.594], [3.075, 10.318, 10.136], [5.198, 6.486, 10.863], [9.337, 9.903, 8.826], [1.372, 5.433, 5.396], [4.016, 4.548, 5.277], [2.956, 5.472, 7.489], [5.168, 4.098, 7.563], [2.117, 0.875, 7.893], [8.736, 1.452, 12.99], [3.246, 7.139, 5.456], [9.157, 5.873, 8.522], [3.304, 10.375, 13.955], [4.327, 7.435, 22.723], [4.459, 1.156, 18.461], [0.83, 10.25, 22.678], [6.076, 10.47, 18.652], [4.34, 9.114, 19.005], [0.829, 3.63, 21.188], [4.33, 8.881, 21.201], [6.256, 5.043, 14.221], [6.081, 5.045, 20.707], [2.646, 4.905, 18.666], [9.125, 6.991, 18.061], [4.532, 6.269, 15.578], [4.328, 3.629, 21.19], [5.963, 0.051, 13.392], [9.71, 9.346, 16.978], [6.081, 10.294, 20.717], [0.828, 4.995, 22.663], [7.827, 10.249, 22.678], [7.831, 4.996, 22.663], [2.579, 5.043, 20.707], [7.858, 4.016, 19.014], [0.775, 9.112, 19.051], [2.542, 10.233, 18.543], [7.826, 2.191, 22.719], [7.884, 9.283, 19.018], [7.826, 7.436, 22.722], [7.344, 2.263, 15.086], [6.078, 6.291, 22.293], [7.802, 8.141, 16.929], [4.327, 2.189, 22.721], [0.829, 8.883, 21.204], [0.958, 2.447, 17.132], [8.057, 2.813, 16.766], [2.58, 2.515, 20.906], [9.579, 7.768, 20.912], [7.829, 8.882, 21.202], [9.578, 10.295, 20.722], [6.023, 5.012, 18.429], [6.078, 7.768, 20.91], [2.578, 10.296, 20.719], [9.578, 6.29, 22.293], [9.577, 1.048, 22.302], [2.578, 6.291, 22.293], [10.033, 4.026, 16.784], [9.633, 5.132, 18.545], [0.829, 2.191, 22.718], [9.508, 0.13, 18.614], [6.078, 1.044, 22.3], [6.374, 6.917, 17.838], [0.64, 7.786, 17.33], [2.568, 8.59, 17.158], [7.656, 1.292, 18.188], [7.65, 4.883, 16.768], [2.647, 3.566, 17.206], [0.76, 1.108, 18.735], [9.578, 2.516, 20.908], [4.333, 10.247, 22.675], [4.408, 3.911, 19.172], [4.33, 4.995, 22.664], [1.317, 2.522, 15.075], [1.049, 6.183, 18.399], [0.757, 3.775, 19.05], [4.54, 7.812, 17.043], [9.58, 5.043, 20.706], [6.077, 2.516, 20.907], [7.828, 3.63, 21.189], [2.579, 7.769, 20.911], [4.04, 6.223, 18.186], [4.079, 2.091, 16.711], [2.579, 1.046, 22.301], [9.685, 1.389, 16.623], [0.829, 7.436, 22.722], [9.034, 4.834, 14.358], [4.876, 8.576, 14.892], [9.79, 10.438, 15.495], [2.411, 0.923, 16.908], [5.497, 3.685, 16.829], [5.435, 9.864, 11.297], [10.489, 5.206, 15.215], [6.115, 9.255, 17.082], [8.19, 10.043, 15.039], [7.468, 0.771, 14.024], [5.496, 6.994, 14.172], [3.791, 3.391, 14.828], [10.431, 6.856, 15.779], [1.658, 9.297, 12.228], [7.657, 3.648, 13.582], [4.97, 4.576, 15.325], [7.69, 5.568, 15.125], [0.704, 10.173, 14.58]]}, "structure_after_r2SCAN": {"cell_angstrom": [10.5, 10.5, 28.0], "elements": "O Si Si O Si Si O O O O O O O O Si Si O Si O O Si O Si O O O O O O O O O Si Si Si Si O Si O O O O O O O O O Si Si Si O O Si O Si Si Si O O Si O Si O O O O O O O O Si O O O O Hf O Hf Hf O O Hf O O Hf O O O O O O O O O Hf O O O O Hf Hf O Hf Hf Hf O O Hf O Hf O O Hf Hf Hf O Hf O Hf Hf O Hf O O O O O O O O O O O O Hf O O Hf O O Hf Hf O O O O Al O O Li Al O O Al Al O O O Li Al Al O", "tags": "001111010100100111101010100001111000001110011111100001000101111000001001212112212111211222221112121212211222212222211212111111122121111222211212111111111111111111", "positions_angstrom": [[3.792, 8.636, 7.664], [7.759, 6.128, 5.931], [9.77, 0.902, 9.288], [7.465, 7.726, 14.81], [10.413, 8.665, 8.825], [1.637, 9.883, 10.65], [2.529, 9.743, 5.735], [4.184, 5.529, 9.942], [0.84, 8.974, 7.538], [9.578, 7.323, 9.02], [9.82, 1.981, 8.066], [0.315, 0.647, 6.046], [1.002, 8.559, 10.014], [5.934, 2.507, 5.64], [5.158, 8.145, 8.405], [2.016, 10.668, 13.277], [8.068, 3.564, 11.718], [3.175, 1.18, 9.092], [1.777, 1.47, 12.397], [5.305, 6.587, 8.023], [9.279, 2.436, 11.638], [7.894, 6.068, 7.542], [2.502, 4.012, 13.945], [7.062, 10.428, 5.595], [5.204, 1.117, 15.402], [6.581, 5.103, 5.483], [7.075, 1.338, 7.793], [5.059, 8.904, 5.357], [7.426, 7.683, 5.522], [5.253, 8.02, 10.042], [5.066, 7.066, 12.349], [2.554, 3.859, 12.323], [7.373, 4.246, 10.372], [0.003, 4.905, 6.07], [1.467, 10.311, 6.82], [2.9, 5.617, 5.864], [6.392, 8.9, 7.662], [5.436, 4.038, 5.948], [1.918, 5.464, 14.311], [6.573, 5.594, 10.815], [6.219, 0.552, 10.266], [0.161, 3.307, 5.916], [8.515, 2.015, 5.744], [6.464, 3.144, 9.642], [0.638, 0.602, 10.167], [8.806, 1.557, 10.379], [2.645, 2.456, 10.029], [5.05, 10.527, 14.209], [6.129, 1.575, 9.106], [7.073, 1.446, 6.174], [10.377, 5.223, 7.669], [4.625, 1.343, 8.372], [3.629, 8.592, 6.028], [8.697, 4.807, 9.625], [6.535, 8.962, 6.024], [9.963, 1.967, 6.446], [4.356, 5.309, 8.288], [0.216, 3.136, 11.314], [9.2, 5.596, 5.349], [1.805, 2.735, 11.415], [3.103, 10.37, 10.11], [5.222, 6.51, 10.824], [9.345, 9.898, 8.86], [1.372, 5.433, 5.396], [4.016, 4.548, 5.277], [2.956, 5.472, 7.489], [5.168, 4.098, 7.563], [2.117, 0.875, 7.893], [9.16, 1.565, 13.006], [3.246, 7.139, 5.456], [9.157, 5.873, 8.522], [3.58, 10.69, 13.613], [4.645, 7.916, 22.344], [4.752, 1.613, 18.152], [1.148, 10.73, 22.299], [6.386, 10.954, 18.294], [4.657, 9.576, 18.658], [1.147, 4.11, 20.809], [4.648, 9.362, 20.822], [6.569, 5.461, 13.962], [6.399, 5.525, 20.328], [2.957, 5.4, 18.294], [9.465, 7.512, 17.652], [4.838, 6.622, 15.39], [4.646, 4.109, 20.811], [6.255, 0.341, 13.188], [10.039, 9.856, 16.674], [6.399, 10.775, 20.338], [1.146, 5.476, 22.284], [8.145, 10.729, 22.298], [8.149, 5.477, 22.284], [2.897, 5.524, 20.328], [8.176, 4.492, 18.645], [1.103, 9.57, 18.692], [2.836, 10.694, 18.182], [8.144, 2.672, 22.34], [8.186, 9.771, 18.651], [8.144, 7.916, 22.343], [7.596, 2.662, 14.815], [6.396, 6.772, 21.914], [8.118, 8.707, 16.523], [4.645, 2.67, 22.342], [1.147, 9.364, 20.824], [1.243, 2.948, 16.815], [8.308, 3.318, 16.472], [2.898, 2.995, 20.527], [9.897, 8.249, 20.532], [8.147, 9.363, 20.823], [9.896, 10.776, 20.342], [6.33, 5.528, 18.073], [6.396, 8.249, 20.531], [2.896, 10.776, 20.34], [9.896, 6.77, 21.914], [9.895, 1.528, 21.923], [2.896, 6.771, 21.914], [10.34, 4.542, 16.42], [9.945, 5.661, 18.145], [1.147, 2.672, 22.339], [9.805, 0.624, 18.266], [6.396, 1.524, 21.921], [6.704, 7.428, 17.498], [0.95, 8.3, 16.887], [2.89, 9.076, 16.812], [7.94, 1.789, 17.878], [7.969, 5.403, 16.442], [2.954, 4.058, 16.842], [1.047, 1.589, 18.407], [9.896, 2.997, 20.529], [4.651, 10.728, 22.296], [4.716, 4.368, 18.788], [4.648, 5.475, 22.284], [1.581, 2.974, 14.783], [1.376, 6.663, 17.925], [1.072, 4.272, 18.68], [4.86, 8.282, 16.772], [9.897, 5.524, 20.327], [6.395, 2.996, 20.528], [8.145, 4.111, 20.81], [2.897, 8.25, 20.532], [4.388, 6.717, 17.963], [4.371, 2.557, 16.425], [2.896, 1.526, 21.922], [9.944, 1.903, 16.305], [1.147, 7.916, 22.343], [9.315, 5.281, 14.017], [5.099, 8.943, 14.658], [10.033, 10.965, 15.179], [2.698, 1.426, 16.6], [5.874, 4.085, 16.504], [5.506, 9.773, 11.144], [10.792, 5.681, 14.823], [6.397, 9.748, 16.73], [8.398, 10.396, 14.965], [7.677, 1.097, 13.882], [5.726, 7.352, 13.966], [4.08, 3.814, 14.492], [10.728, 7.343, 15.358], [1.718, 9.484, 12.213], [7.865, 4.084, 13.422], [5.28, 4.962, 15.02], [8.008, 6.066, 14.794], [1.038, 10.51, 14.534]]}, "run_times": ["melt and quench of 2 cells with the learned potential PET-MAD, 64 runs (162 atoms): 2,732 to 5,122 s each on 4 vCPUs (AMD EPYC, Intel Xeon).", "r²SCAN relaxation, 128 runs (162 atoms): 128 to 1,038 s each on 16 vCPUs (AMD EPYC, Intel Xeon).", "HSE06 single point, 4 runs (162 atoms): 562 to 957 s each on 16 vCPUs (AMD EPYC, Intel Xeon)."]}